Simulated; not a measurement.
{"reaction": "[V(NH₃)(H₂O)₅]³⁺ ⇌ [V(NH₃)(OH)(H₂O)₄]²⁺ + H⁺", "what": "Loss of a proton from V(III) with 1 × ammonia, at a net charge of +3", "ligand": {"name": "ammonia", "as_a_neutral_molecule": "NH₃", "SMILES_without_its_movable_protons,_and_with_its_donors_numbered": "[NH3:1]"}, "about": "An equilibrium in water at 25 °C and infinite dilution, of the sort that decides what wet etches, cleans and polishes dissolve and keep in solution. A complex here has one central atom, and is given in its lowest form found, with whatever number of bound waters that has. Ions and ligands are crossed to fill series, so many of these species would really precipitate, polymerise or react further, or form too slowly to be seen, and none of that is considered.", "series": ["Loss of a proton from M(III) with 1 × ammonia, at a net charge of +3", "Loss of a proton from V(III) with 1 × L, at a net charge of +3", "Loss of a proton from V(III) with n × ammonia, at a net charge of +3", "Loss of a proton from V(III) with 1 × ammonia, at a net charge of q"], "method": {"solvent": "There are two models of the water, both inside a continuum. The fuller one gives each solute 12 explicit outer waters, beyond any that are bound to its centre. The other has no outer waters. The continuum has no hydrogen bonds, and hydrates small or highly charged ions too weakly, so without outer waters a reaction that neutralises charge is often too favourable by many powers of ten.", "structures": "The learned potential OrbMol-v2, with a cheap continuum and corrections from DFT, searched the number of bound waters, the donors, the protons' places, the shape and the conformation. The lowest forms were then relaxed in B3LYP-D4 by PySCF, in C-PCM water with SMD's radii, with def2-SVP on H to F, def2-TZVP on heavier atoms (less the main groups' f functions), and diffuse functions on N, chalcogens and halogens. They were ranked by their free energy in ωB97M-V, the main method, less 8 kJ/mol for each bound water, which is our estimate of its gain from outer waters. The lowest was given outer waters, as were any close second and any likely form with one or two more bound waters, which may last only among outer ones. The lowest of those was then taken, by that method and the potential's vibrations, or by DFT's own where those were in doubt. It's used in every method. The model with no outer waters uses the form from which that cluster was begun, which needn't be its own lowest. Except under its clusters, a species is described below as it is with no outer waters.", "outer_waters": "The learned potential searched about 250 arrangements of the outer waters on that form, and B3LYP-D4 relaxed the whole of the likeliest cluster in which the solute keeps its protons and ligands. Its vibrations are from one-sided differences of DFT's forces, less the potential's estimate of their anharmonic error. A solute X has the chemical potential of X(H₂O)₁₂, less that of (H₂O)₁₂ at a twelfth of the liquid's concentration. One minimum so stands for the liquid's many arrangements. Bound waters may come off as it relaxes, which leaves more than 12 outer ones, and those further ones are subtracted at water's own chemical potential. The solute's conformation isn't searched again among the waters, so it may keep an inner hydrogen bond that they would really open. A free ligand, or an ion with only water's ligands, usually has the mean of two or three independent searches. Any CCSD(T) value with outer waters is ωB97M-V's, plus what CCSD(T) changes in the reaction without them, in which each proton is for this counted as H₃O⁺ less H₂O. There is none if a species has another form among the waters.", "free_energies": "All methods share the terms for nuclear motion: a rigid rotor with B3LYP-D4's unscaled harmonic vibrations, from differences of its forces, with Grimme's free-rotor entropy for modes under about 100 cm⁻¹. Small imaginary wavenumbers, which waters' nearly free turns often give, count as real. The terms include the spin's multiplicity and the symmetry number, which for a complex and its clusters is that of its donors on the nearest ideal polyhedron, halved if it's chiral and its ligand isn't. A linear complex has the whole molecule's, if that is larger. Other forms, conformers and orbital degeneracy aren't counted. Solutes are at 1 mol/L, and water is the pure liquid.", "energies": "Final energies are single points by PySCF, in the def2-TZVPD basis with density fitting, in SMD's continuum of water at 25 °C, with SMD18's radii for Br and I and at least 2 Å for each metal. Elements past Kr have def2's scalar-relativistic core potentials, and there is no other relativity, no spin–orbit coupling and no counterpoise correction. The second continuum is C-PCM, with 1.2 times the van der Waals radii (1.32 Å for H, and at least 2.4 Å for metals) and no surface tensions. The values in a vacuum are on the same structures. There most ions with two or more negative charges don't bind their last electrons, which only the basis holds in. Open shells are unrestricted. Several fillings of the centre's open shell were tried where its levels lie close.", "water": "With outer waters, a water molecule's chemical potential is the step from (H₂O)₁₂ to (H₂O)₁₃, by the means of about 16 searches of each. Without them, it's that of one molecule in the continuum, at 55.34 mol/L.", "protons": "With outer waters, the proton's chemical potential is calculated, as the step from (H₂O)₁₂ to H⁺(H₂O)₁₂. Without them it isn't calculated: its hydration free energy is −1112.5 kJ/mol, which Tissandier and colleagues derived from measurements (as given by Kelly, Cramer and Truhlar, J. Phys. Chem. B 111, 408).", "properties": "Charges, spins and Wiberg's bond orders are of ωB97M-V's orbitals in SMD, in intrinsic atomic orbitals that are built on the free atoms' Hartree–Fock orbitals. The frontier levels are that calculation's too, where the lowest empty one is often a diffuse state, and the dipole is about the centre of mass.", "tests": "Of 464 species that were searched again with twice the starts, 13 came out over 14 kJ/mol lower with outer waters, which is 2.5 powers of ten in a constant, and 13 as much higher. The largest fall was 25 kJ/mol. Of 925 searches of outer waters on ions that had several, 1 ended over 25 kJ/mol above their middle one, or the lower of two. Such a stray is left out, but wouldn't be noticed in a complex with a ligand, which nearly always has only one. In 189 reactions with no outer waters, ωB97M-V/def2-QZVPPD was 2.9 kJ/mol from the main method on average (4.2% of their free energies' mean size). In 189 reactions with no outer waters, ωB97M-V by Psi4 was 0.9 kJ/mol from the main method on average (1.3% of their free energies' mean size).", "runs": "The runs below include those on rival forms, whose warnings needn't apply to the forms that are used."}, "results": [{"model": "with 12 outer waters", "equation": "[V(NH₃)(H₂O)₅]³⁺ ⇌ [V(NH₃)(OH)(H₂O)₄]²⁺ + H⁺", "known_error": "Against 183 pKa values of complexes and oxoacids that were measured, or follow from measured constants, ωB97M-V's values with 12 outer waters were 1.6 powers of ten off on average (26% of their mean size), with a mean error of −0.3. The other methods' average misses were: PBE0-D3(BJ) 2.2, r²SCAN-D4 2.6, CCSD(T) 2.1 (on 81). Between like-charged cases that differ only in the ion or the ligand, the 1548 changes were off by 55% of their measured mean size, and 90% of the 1221 of a power of ten or more had the right sign. Within one oxidation state, the 563 changes were off by 80% of their measured mean size, and 85% of the 362 of a power of ten or more had the right sign. The check of ωB97M-V, whose marks were 2 powers of ten, 50% and 85%, was missed. For the 15 with this case's charges, the mean error was −0.6, with a standard deviation of 1.4. For the 2 with this ion, the mean error was +0.5. Too few have this ligand to give an error for those.", "scatter": "Independent searches of one solute's outer waters scatter by about 6 kJ/mol, which here is a standard deviation of about 1.4 in the value.", "pKa": {"ωB97M-V": 0.1, "PBE0-D3(BJ)": -0.8, "r²SCAN-D4": -2.0}, "agreement": "The 3 methods differ in sign, and span 2.1. They share the structures and the model of the water, whose errors aren't in that spread."}, {"model": "with no outer waters", "equation": "[V(NH₃)(H₂O)₅]³⁺ ⇌ [V(NH₃)(OH)(H₂O)₄]²⁺ + H⁺", "known_error": "Against 184 pKa values of complexes and oxoacids that were measured, or follow from measured constants, ωB97M-V's values with no outer waters were 3.7 powers of ten off on average (61% of their mean size), with a mean error of −1.6. The other methods' average misses were: PBE0-D3(BJ) 3.7, r²SCAN-D4 3.6, LC-ωPBE-D3(BJ) 3.8, CCSD(T) 4.3 (on 98). Between like-charged cases that differ only in the ion or the ligand, the 1583 changes were off by 91% of their measured mean size, and 87% of the 1256 of a power of ten or more had the right sign. Within one oxidation state, the 564 changes were off by 118% of their measured mean size, and 85% of the 363 of a power of ten or more had the right sign. The check of ωB97M-V, whose marks were 2 powers of ten, 50% and 85%, was missed. For the 15 with this case's charges, the mean error was −6.8, with a standard deviation of 3.8. For the 2 with this ion, the mean error was −6.9. Too few have this ligand to give an error for those.", "pKa": {"ωB97M-V": -7.2, "PBE0-D3(BJ)": -4.9, "r²SCAN-D4": -7.4, "LC-ωPBE-D3(BJ)": -4.5}, "agreement": "The 4 methods agree in sign, and span 2.9, or 40% of ωB97M-V's value. They share the structures and the model of the water, whose errors aren't in that spread.", "in_another_continuum": {"ωB97M-V in C-PCM": -13.5}}], "free_energy's_parts_kJ_per_mol": {"ωB97M-V energy in a vacuum": 124.9, "ωB97M-V SMD solvation": 1000.4, "the protons' cited hydration": -1112.5, "B3LYP-D4 nuclear motion, with spin and symmetry": -53.8, "total with no outer waters": -41.2, "ωB97M-V change to the model with outer waters": 41.7, "total with 12 outer waters": 0.5}, "species": [{"species": "[V(NH₃)(H₂O)₅]³⁺", "spin": "triplet", "spins_tried": ["triplet"], "ωB97M-V_⟨S²⟩": 2.005, "coordination_number": 6, "shape": "octahedral", "opposite_each_other": ["H₂O and H₂O", "H₂O and H₂O", "H₂O and NH₃"], "bonds_to_the_centre": [{"donor": "NH₃", "B3LYP-D4_lengths_Å": [2.099], "ωB97M-V_bond_orders": [0.43]}, {"donor": "H₂O", "B3LYP-D4_lengths_Å": [2.008, 2.009, 2.018, 2.023, 2.065], "ωB97M-V_bond_orders": [0.41, 0.41, 0.4, 0.39, 0.33]}], "ωB97M-V_charges_e": {"V": 1.57, "NH₃": 0.28, "H₂O, on average": 0.23}, "ωB97M-V_spin_on_the_centre": 2.0, "most_positive_proton": {"on": "O", "ωB97M-V_charge_e": 0.459, "B3LYP-D4_bond_length_Å": 0.973}, "ωB97M-V_levels_eV": {"highest filled": -11.248, "lowest empty": -1.344}, "ωB97M-V_dipole_D": 4.13, "ωB97M-V_SMD_solvation_energy_kJ_per_mol": -1930.6, "B3LYP-D4_zero_point_energy_kJ_per_mol": 428.3, "symmetry_number": 4, "searched": {"relaxations by the learned potential": 132, "constitutions ranked by DFT": 4, "forms that DFT began to relax": 7}, "other_forms": [{"form": "[V(NH₃)(H₂O)₆]³⁺", "spin": "triplet", "shape": "capped octahedral", "donors": {"NH₃": 1, "H₂O": 6}, "free_energy_above_it_with_no_outer_waters_kJ_per_mol": {"ωB97M-V": 31.5, "PBE0-D3(BJ)": 37.0, "r²SCAN-D4": 24.7, "LC-ωPBE-D3(BJ)": 40.9}}], "B3LYP-D4_harmonic_wavenumbers_cm⁻¹": "59 92 104 131 137 151 165 174 174 185 188 197 205 224 243 245 283 291 307 336 396 402 453 459 461 466 639 650 664 675 677 692 706 1268 1573 1574 1580 1582 1583 1585 1588 3431 3534 3539 3707 3711 3712 3716 3723 3790 3791 3793 3793 3798", "B3LYP-D4_atoms_Å": "V 0.000 0.000 0.000; N -2.031 0.443 0.289; H -2.271 1.388 -0.028; H -2.636 -0.205 -0.228; H -2.310 0.379 1.275; O 1.992 -0.438 -0.319; O 0.419 1.946 0.334; O -0.156 0.378 -1.966; O 0.166 -0.389 1.978; O -0.401 -1.942 -0.320; H 0.914 -0.907 2.323; H 1.253 2.342 0.025; H -0.530 1.208 -2.312; H -0.891 -2.489 0.320; H 2.463 -1.013 0.309; H -0.067 0.275 2.651; H 2.607 0.273 -0.569; H 0.159 2.398 1.155; H 0.218 -2.519 -0.800; H 0.502 0.051 -2.605", "its_clusters_with_outer_waters": [{"hydrogen_bonds_given_to_the_outer_waters": 11, "hydrogen_bonds_taken_from_them": 1, "ωB97M-V_charge_on_them_e": 0.89, "B3LYP-D4_bonds_to_the_centre_Å": {"NH₃": [2.122], "H₂O": [1.97, 2.005, 2.017, 2.056, 2.093]}, "ωB97M-V_chemical_potential_less_that_with_no_outer_waters_kJ_per_mol": -78.9}], "the_first_cluster's_B3LYP-D4_atoms_Å": "V 0.000 0.000 0.000; N -2.112 0.092 -0.183; H -2.570 0.146 0.731; H -2.406 0.921 -0.708; H -2.504 -0.725 -0.666; O 2.071 -0.179 0.247; O -0.095 1.846 0.807; O 0.250 0.851 -1.760; O -0.242 -0.757 1.896; O 0.021 -1.847 -0.781; H 0.616 -0.988 2.336; H 0.684 2.475 0.711; H -0.137 1.761 -1.958; H -0.802 -2.252 -1.180; H 2.340 -0.354 1.185; H -0.660 -0.103 2.520; H 2.659 0.550 -0.100; H -0.430 1.885 1.745; H 0.828 -2.114 -1.292; H 1.104 0.733 -2.284; O -0.777 3.210 -2.230; H -0.238 3.966 -1.899; H -0.916 3.387 -3.173; O 2.526 0.520 -3.016; H 3.054 1.003 -2.343; H 2.663 -0.426 -2.800; O 2.488 -2.049 -1.811; H 2.700 -1.584 -0.976; H 3.051 -2.838 -1.836; O 2.669 3.966 3.113; H 2.258 4.735 3.541; H 3.624 4.104 3.220; O 1.743 1.610 4.249; H 1.951 1.624 5.196; H 2.116 2.448 3.882; O 0.734 5.310 -1.190; H 1.326 5.745 -1.825; H 0.186 6.026 -0.828; O -2.951 2.475 4.696; H -2.947 3.445 4.732; H -3.006 2.197 5.624; O 3.552 1.795 -0.762; H 3.050 2.536 -0.331; H 4.472 1.878 -0.469; O 1.914 3.501 0.500; H 1.562 4.272 -0.003; H 2.198 3.811 1.391; O -0.840 1.423 3.312; H 0.001 1.546 3.811; H -1.575 1.811 3.846; O -2.303 -2.692 -1.702; H -2.383 -2.745 -2.668; H -2.601 -3.557 -1.378; O 2.267 -0.691 2.871; H 2.185 0.122 3.431; H 2.857 -1.301 3.338"}, {"species": "[V(NH₃)(OH)(H₂O)₄]²⁺", "spin": "triplet", "spins_tried": ["triplet"], "ωB97M-V_⟨S²⟩": 2.01, "coordination_number": 6, "shape": "octahedral", "opposite_each_other": ["H₂O and H₂O", "H₂O and NH₃", "H₂O and OH"], "bonds_to_the_centre": [{"donor": "NH₃", "B3LYP-D4_lengths_Å": [2.121], "ωB97M-V_bond_orders": [0.41]}, {"donor": "OH", "B3LYP-D4_lengths_Å": [1.823], "ωB97M-V_bond_orders": [0.92]}, {"donor": "H₂O", "B3LYP-D4_lengths_Å": [2.087, 2.091, 2.096, 2.125], "ωB97M-V_bond_orders": [0.31, 0.31, 0.3, 0.26]}], "ωB97M-V_charges_e": {"V": 1.47, "NH₃": 0.25, "H₂O, on average": 0.18, "OH": -0.43}, "ωB97M-V_spin_on_the_centre": 2.01, "most_positive_proton": {"on": "O", "ωB97M-V_charge_e": 0.445, "B3LYP-D4_bond_length_Å": 0.972}, "ωB97M-V_levels_eV": {"highest filled": -9.856, "lowest empty": -0.109}, "ωB97M-V_dipole_D": 6.78, "ωB97M-V_SMD_solvation_energy_kJ_per_mol": -930.2, "B3LYP-D4_zero_point_energy_kJ_per_mol": 395.9, "symmetry_number": 1, "searched": {"relaxations by the learned potential": 132, "constitutions ranked by DFT": 4, "forms that DFT began to relax": 6}, "B3LYP-D4_harmonic_wavenumbers_cm⁻¹": "50 76 94 109 117 133 149 155 164 170 182 186 207 231 278 330 341 351 378 391 402 421 432 454 595 618 622 627 633 648 679 755 1244 1574 1575 1580 1581 1586 1588 3442 3547 3553 3734 3735 3737 3740 3755 3807 3810 3811 3815", "B3LYP-D4_atoms_Å": "V 0.000 0.000 0.000; N -1.277 -0.704 1.540; H -1.580 0.059 2.153; H -2.127 -1.145 1.176; H -0.817 -1.398 2.139; O 1.036 0.374 -1.772; O 1.630 -1.188 0.570; O -0.717 -1.724 -1.013; O -1.575 1.131 -0.782; O 0.671 1.381 0.983; H 0.891 1.223 -2.224; H -1.859 1.917 -0.285; H 0.084 2.124 1.202; H 1.489 -2.145 0.666; H -1.630 -1.746 -1.345; H -0.164 -2.120 -1.707; H -2.389 0.663 -1.036; H 1.994 0.213 -1.780; H 2.116 -0.905 1.364", "its_clusters_with_outer_waters": [{"hydrogen_bonds_given_to_the_outer_waters": 10, "hydrogen_bonds_taken_from_them": 3, "ωB97M-V_charge_on_them_e": 0.54, "B3LYP-D4_bonds_to_the_centre_Å": {"NH₃": [2.135], "OH": [1.886], "H₂O": [2.034, 2.054, 2.083, 2.126]}, "ωB97M-V_chemical_potential_less_that_with_no_outer_waters_kJ_per_mol": -44.3}], "the_first_cluster's_B3LYP-D4_atoms_Å": "V 0.000 0.000 0.000; N -1.615 -0.855 1.104; H -2.021 -0.168 1.749; H -2.369 -1.187 0.497; H -1.319 -1.650 1.679; O 1.636 0.721 -1.151; O 1.189 -1.555 0.551; O -0.577 -1.131 -1.651; O -1.333 1.363 -0.763; O 0.474 1.134 1.430; H 1.666 1.713 -1.308; H -1.642 2.111 -0.176; H -0.223 1.240 2.114; H 1.016 -1.971 1.453; H -1.556 -1.205 -1.817; H -0.155 -0.878 -2.507; H -1.133 1.747 -1.658; H 2.504 0.453 -0.765; H 2.158 -1.373 0.484; O -2.027 3.341 0.875; H -1.144 3.771 0.921; H -2.677 4.028 0.590; O -3.922 5.156 0.067; H -3.606 5.775 -0.610; H -4.241 5.726 0.786; O 2.863 0.878 2.564; H 1.968 1.049 2.149; H 3.210 1.745 2.822; O -0.641 2.329 -3.180; H -0.190 1.556 -3.591; H -1.304 2.632 -3.819; O 0.802 0.033 -3.684; H 1.416 0.241 -2.945; H 1.342 -0.320 -4.407; O 0.685 3.781 0.892; H 0.722 2.816 1.131; H 1.234 4.243 1.543; O -1.865 1.564 2.953; H -1.887 1.964 3.835; H -2.062 2.295 2.321; O 2.095 -0.904 4.508; H 1.579 -0.426 5.175; H 2.407 -0.210 3.876; O 0.606 -2.517 2.914; H 0.881 -3.433 3.073; H 1.129 -1.966 3.555; O 3.630 -0.406 0.307; H 4.548 -0.688 0.178; H 3.588 0.086 1.165; O -3.220 -1.282 -2.061; H -3.639 -2.047 -1.635; H -3.657 -0.511 -1.667; O 1.531 3.315 -1.679; H 1.213 3.637 -0.802; H 0.732 3.229 -2.238"}], "run_times": ["a search by a learned potential (OrbMol-v2, with a cheap continuum), with single points and forces by B3LYP-D4 in C-PCM water in PySCF, 2 runs (22 to 23 atoms): 222 to 253 s each on 8 vCPUs (AMD EPYC).", "relaxation of the likeliest forms by B3LYP-D4 in C-PCM water, in PySCF, 2 runs (22 to 23 atoms): 1,095 to 1,210 s each on 8 vCPUs (AMD EPYC, Intel Xeon).", "a search by a learned potential (OrbMol-v2, with a cheap continuum), with single points by B3LYP-D4 in C-PCM water in PySCF (3 atoms): 18 s on 8 vCPUs (AMD EPYC).", "relaxation of the likeliest forms by B3LYP-D4 in C-PCM water, in PySCF (3 atoms): 17 s on 4 vCPUs (AMD EPYC).", "vibrations by B3LYP-D4 in C-PCM water, in PySCF (3 atoms): 5 s on 4 vCPUs (AMD EPYC).", "def2-TZVPD single points in PySCF, in four functionals in SMD water, and in ωB97M-V also in C-PCM and a vacuum, 8 runs (3 to 23 atoms): 11 to 947 s each on 4 vCPUs (AMD EPYC, Intel Xeon).", "vibrations by B3LYP-D4 in C-PCM water, in PySCF, 3 runs (19 to 23 atoms): 362 to 799 s each on 16 vCPUs (AMD EPYC).", "a search of outer waters by a learned potential (OrbMol-v2, with a cheap continuum), 2 runs (55 to 56 atoms): 667 to 710 s each on 32 vCPUs (Intel Xeon).", "relaxation with outer waters by B3LYP-D4 in C-PCM water, in PySCF, 2 runs (55 to 56 atoms): 1,312 to 2,640 s each on 16 vCPUs (AMD EPYC, Intel Xeon).", "vibrations with outer waters by B3LYP-D4 in C-PCM water, in PySCF, 6 runs (55 to 56 atoms): 1,496 to 3,638 s each on 32 vCPUs (AMD EPYC).", "def2-TZVPD single points in PySCF, in three functionals in SMD water, 2 runs (55 to 56 atoms): 1,536 to 1,647 s each on 16 vCPUs (AMD EPYC, Intel Xeon)."]}